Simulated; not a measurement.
{"material": "amorphous Si₀.₉P₀.₁O₂.₀₅ on GaN", "family": "amorphous insulators on GaN and silicon carbide", "design": {"channel": "GaN", "host": "Si", "guest": "P", "share": 0.1, "nitrogen": 0}, "what": "one cell of amorphous Si₀.₉P₀.₁O₂.₀₅", "formula": "O78P4Si34", "method": "Quenched from the melt with the learned potential PET-MAD, which also gave the vibrations, and relaxed with its cell in r²SCAN (our DFT code). The gap with vibrations is from one snapshot, so its difference from the gap at rest is noisy. A gap is at Γ. It passes over one filled level for every 20 anions, and up to as many empty ones that are spread over fewer than ten atoms. The optical permittivity is from r²SCAN in VASP.", "check_against_measurements": {"summary": "Barriers for holes were compared with 18 photoemission values from three groups, mostly of simple oxides on GaN. A change of insulator within one group's values was 0.63 eV off, against 1.03 eV for predicting no change, but among the metal oxides alone it was hardly better than predicting no change. Barriers for electrons failed the same check (1.6 eV off, no better than no change), and oxynitrides, the interface's own dipole and the other properties are unchecked.", "properties": {"barrier for holes": {"bar": "missed, with an error in a change of 0.63 eV, where 0.5 was allowed and predicting no change gives 1.03", "least_change_taken_as_resolved": "0.65 eV"}}, "failed": {"barrier for electrons": "an error in a change of 1.63 eV, against a bar of 0.50 and 1.60 for predicting no change"}}, "known_limit": "Against 12 measured cases on GaN and SiC, ten of this method's conduction edges were within about 0.8 eV, as often high as low. MgO's was about 3 eV too low, and that of an oxide of Al and Ti 1.5 eV too high. So a change in the barrier for electrons between insulators was no better than predicting none.", "caveats": ["By our own rule, a cell is partly crystallised if its cations' strongest Bragg peak is over half a perfect crystal's. Glassy ones have 0.15 to 0.4 of it, and some lie between.", "The hybrid's gaps of these glasses can miss those of real films by about 2 eV either way. Silica's is 9.9 eV against a measured 8.9 (Afanas'ev and Stesmans, 2000), and MgO's barriers on GaN are 2.3 eV for holes and 0.1 for electrons, against a measured 1.2 and 2.8 (Supardan and colleagues, 2019)."], "quench_ps": 13.8, "partly_crystallised": false, "density_g_cm3": 2.34, "optical_permittivity_zz": 2.208, "gap_ev": {"r2scan": 5.696, "hse06": 6.85, "dielectric_dependent_pbe0": 9.733, "dielectric_dependent_pbe0_with_vibrations": 9.453}, "cations": {"P": {"anions_around": 4.0, "median_bond_angstrom": 1.546}, "Si": {"anions_around": 4.029, "median_bond_angstrom": 1.623}}, "largest_force_left_ev_angstrom": 0.032, "structure_from_learned_potential": {"lattice_angstrom": [[11.822, 0.0, 0.0], [0.0, 11.822, 0.0], [0.0, 0.0, 11.822]], "sites_fractional": [["O", 0.7585, 0.8926, 0.7798], ["Si", 0.0175, 0.5707, 0.6469], ["O", 0.0562, 0.3952, 0.7875], ["Si", 0.1268, 0.3113, 0.3047], ["Si", 0.2017, 0.7584, 0.0164], ["O", 0.8902, 0.4192, 0.9449], ["O", 0.7005, 0.5057, 0.732], ["Si", 0.672, 0.5956, 0.6367], ["P", 0.2238, 0.4502, 0.6124], ["O", 0.3445, 0.3207, 0.1164], ["O", 0.7967, 0.4012, 0.1536], ["O", 0.7939, 0.9139, 0.3604], ["O", 0.0946, 0.8252, 0.3358], ["O", 0.6761, 0.8091, 0.9701], ["Si", 0.2889, 0.172, 0.8103], ["O", 0.9185, 0.5711, 0.1141], ["O", 0.872, 0.7463, 0.2367], ["Si", 0.8383, 0.0567, 0.0738], ["O", 0.8415, 0.9672, 0.9713], ["O", 0.2186, 0.9927, 0.393], ["O", 0.583, 0.0545, 0.2613], ["O", 0.4034, 0.3052, 0.5195], ["O", 0.4519, 0.6048, 0.4359], ["Si", 0.8361, 0.487, 0.0469], ["O", 0.8926, 0.9941, 0.1845], ["O", 0.0767, 0.224, 0.2096], ["Si", 0.007, 0.8166, 0.6108], ["P", 0.1127, 0.9337, 0.411], ["O", 0.0286, 0.3479, 0.3937], ["Si", 0.3142, 0.6113, 0.4518], ["O", 0.172, 0.7321, 0.1471], ["P", 0.6797, 0.3984, 0.211], ["Si", 0.4157, 0.6266, 0.0555], ["O", 0.0021, 0.003, 0.3842], ["O", 0.7163, 0.5425, 0.0096], ["Si", 0.4196, 0.319, 0.6532], ["O", 0.2296, 0.2538, 0.3751], ["O", 0.4914, 0.5438, 0.9763], ["O", 0.9664, 0.2226, 0.8225], ["O", 0.5153, 0.8081, 0.5073], ["Si", 0.0557, 0.269, 0.7178], ["O", 0.223, 0.8921, 0.0105], ["Si", 0.7517, 0.2314, 0.3932], ["O", 0.6162, 0.3772, 0.8921], ["Si", 0.9519, 0.3474, 0.5098], ["O", 0.5347, 0.9506, 0.07], ["Si", 0.3203, 0.4233, 0.202], ["Si", 0.9228, 0.6197, 0.2429], ["O", 0.6979, 0.7088, 0.368], ["O", 0.6431, 0.172, 0.4488], ["O", 0.9793, 0.25, 0.6023], ["O", 0.2715, 0.0466, 0.8654], ["Si", 0.5935, 0.8268, 0.0782], ["Si", 0.5793, 0.0695, 0.1241], ["O", 0.5076, 0.1747, 0.0742], ["O", 0.4357, 0.1785, 0.3487], ["O", 0.3142, 0.6858, 0.9861], ["O", 0.1578, 0.3443, 0.6008], ["O", 0.8511, 0.5504, 0.3378], ["Si", 0.7619, 0.8487, 0.6515], ["O", 0.4801, 0.9388, 0.6768], ["O", 0.5389, 0.6312, 0.6447], ["O", 0.5084, 0.0068, 0.4723], ["O", 0.3264, 0.6927, 0.5651], ["O", 0.836, 0.1373, 0.3442], ["O", 0.8861, 0.7608, 0.9059], ["O", 0.5901, 0.3985, 0.117], ["O", 0.5015, 0.7265, 0.0968], ["O", 0.7515, 0.2809, 0.732], ["Si", 0.1458, 0.7121, 0.2773], ["Si", 0.8815, 0.0117, 0.3191], ["Si", 0.5428, 0.1036, 0.3821], ["O", 0.1053, 0.0834, 0.026], ["O", 0.7089, 0.0948, 0.0902], ["O", 0.3107, 0.0929, 0.0812], ["O", 0.697, 0.5421, 0.5105], ["O", 0.8832, 0.872, 0.593], ["O", 0.9564, 0.4719, 0.5741], ["Si", 0.6019, 0.467, 0.9894], ["Si", 0.0015, 0.7271, 0.8409], ["Si", 0.3618, 0.2833, 0.3929], ["Si", 0.7583, 0.8033, 0.2883], ["O", 0.9107, 0.1715, 0.0618], ["O", 0.186, 0.4185, 0.2368], ["O", 0.7417, 0.7131, 0.6478], ["O", 0.673, 0.8332, 0.1888], ["O", 0.6819, 0.292, 0.2828], ["O", 0.2538, 0.6672, 0.3459], ["O", 0.0952, 0.8912, 0.5362], ["O", 0.3331, 0.4309, 0.6818], ["O", 0.1683, 0.1979, 0.754], ["O", 0.0697, 0.309, 0.0043], ["O", 0.0497, 0.6172, 0.2876], ["Si", 0.6609, 0.3716, 0.7574], ["Si", 0.7244, 0.576, 0.3833], ["P", 0.5385, 0.9239, 0.5697], ["Si", 0.0456, 0.1957, 0.0782], ["O", 0.3912, 0.3953, 0.3167], ["O", 0.9752, 0.6103, 0.7717], ["O", 0.6511, 0.4999, 0.2886], ["O", 0.2544, 0.4923, 0.4893], ["O", 0.672, 0.923, 0.5774], ["O", 0.3399, 0.2431, 0.9187], ["O", 0.5419, 0.3612, 0.6854], ["Si", 0.7892, 0.858, 0.9084], ["Si", 0.9888, 0.337, 0.8948], ["O", 0.8219, 0.3246, 0.4617], ["O", 0.156, 0.5497, 0.6623], ["Si", 0.4646, 0.6887, 0.5479], ["O", 0.0097, 0.6855, 0.5689], ["Si", 0.2267, 0.0266, 0.9945], ["Si", 0.3769, 0.2085, 0.0467], ["O", 0.3815, 0.2029, 0.7134], ["O", 0.0372, 0.8202, 0.7447], ["O", 0.1021, 0.7176, 0.9324], ["O", 0.3609, 0.5456, 0.1533]]}, "structure_after_r2scan": {"lattice_angstrom": [[12.014, 0.002, -0.1], [0.002, 11.859, -0.137], [-0.1, -0.137, 11.593]], "sites_fractional": [["O", 0.753, 0.8846, 0.7893], ["Si", 0.0194, 0.5731, 0.6461], ["O", 0.053, 0.3947, 0.7839], ["Si", 0.1293, 0.3121, 0.2976], ["Si", 0.2045, 0.7591, 0.0159], ["O", 0.8832, 0.4149, 0.9356], ["O", 0.6929, 0.5123, 0.7409], ["Si", 0.6759, 0.5969, 0.6387], ["P", 0.2236, 0.4538, 0.6129], ["O", 0.3438, 0.3152, 0.1106], ["O", 0.7969, 0.3959, 0.1471], ["O", 0.7968, 0.9077, 0.3713], ["O", 0.0931, 0.8326, 0.344], ["O", 0.6776, 0.7986, 0.9802], ["Si", 0.2887, 0.1705, 0.7986], ["O", 0.9162, 0.5664, 0.1096], ["O", 0.8647, 0.7446, 0.2318], ["Si", 0.8366, 0.0524, 0.0816], ["O", 0.8406, 0.9562, 0.9824], ["O", 0.2101, 0.0024, 0.4123], ["O", 0.5839, 0.0573, 0.2666], ["O", 0.4034, 0.318, 0.5167], ["O", 0.4482, 0.6097, 0.4296], ["Si", 0.8322, 0.4832, 0.0413], ["O", 0.8897, 0.9955, 0.1966], ["O", 0.0819, 0.2193, 0.2031], ["Si", 0.005, 0.819, 0.6218], ["P", 0.108, 0.9396, 0.426], ["O", 0.0298, 0.3516, 0.3828], ["Si", 0.3144, 0.6158, 0.4549], ["O", 0.1849, 0.7507, 0.1529], ["P", 0.684, 0.3931, 0.2077], ["Si", 0.4148, 0.6231, 0.0519], ["O", 0.9971, 0.0056, 0.401], ["O", 0.7134, 0.5412, 0.0103], ["Si", 0.4169, 0.3243, 0.6536], ["O", 0.2305, 0.258, 0.3721], ["O", 0.491, 0.5393, 0.9723], ["O", 0.9668, 0.2201, 0.8092], ["O", 0.5128, 0.8149, 0.5001], ["Si", 0.0566, 0.27, 0.709], ["O", 0.2216, 0.8905, 0.9924], ["Si", 0.7482, 0.2348, 0.3974], ["O", 0.623, 0.3708, 0.8915], ["Si", 0.9544, 0.3517, 0.4996], ["O", 0.5375, 0.9467, 0.0716], ["Si", 0.3195, 0.421, 0.1955], ["Si", 0.9232, 0.6222, 0.2386], ["O", 0.705, 0.7031, 0.3763], ["O", 0.6364, 0.1887, 0.4537], ["O", 0.9834, 0.2523, 0.5886], ["O", 0.2686, 0.0449, 0.8489], ["Si", 0.5915, 0.822, 0.0845], ["Si", 0.5811, 0.067, 0.1264], ["O", 0.5072, 0.1692, 0.075], ["O", 0.4316, 0.1766, 0.3511], ["O", 0.3132, 0.6837, 0.984], ["O", 0.158, 0.3492, 0.5949], ["O", 0.8604, 0.5528, 0.3384], ["Si", 0.763, 0.8465, 0.6567], ["O", 0.4858, 0.9369, 0.6822], ["O", 0.5474, 0.6405, 0.6383], ["O", 0.5158, 0.0155, 0.4812], ["O", 0.3345, 0.6963, 0.5715], ["O", 0.8266, 0.1313, 0.3626], ["O", 0.8832, 0.7514, 0.9134], ["O", 0.591, 0.3971, 0.1158], ["O", 0.4992, 0.7232, 0.0972], ["O", 0.7503, 0.293, 0.708], ["Si", 0.1463, 0.7228, 0.2795], ["Si", 0.8776, 0.0094, 0.3338], ["Si", 0.542, 0.1103, 0.3876], ["O", 0.1072, 0.0832, 0.0115], ["O", 0.7092, 0.0921, 0.0948], ["O", 0.3114, 0.0878, 0.0702], ["O", 0.7053, 0.5357, 0.5142], ["O", 0.8833, 0.874, 0.6037], ["O", 0.961, 0.4754, 0.5675], ["Si", 0.6015, 0.4645, 0.9869], ["Si", 0.9988, 0.7222, 0.85], ["Si", 0.361, 0.2859, 0.3896], ["Si", 0.757, 0.7989, 0.2951], ["O", 0.912, 0.1617, 0.0608], ["O", 0.1873, 0.4173, 0.2289], ["O", 0.7503, 0.7107, 0.648], ["O", 0.664, 0.8307, 0.2026], ["O", 0.6863, 0.2852, 0.2754], ["O", 0.2479, 0.6731, 0.3531], ["O", 0.0929, 0.8941, 0.5513], ["O", 0.329, 0.433, 0.688], ["O", 0.1686, 0.2019, 0.7465], ["O", 0.0595, 0.3066, 0.0004], ["O", 0.0509, 0.6287, 0.2756], ["Si", 0.6611, 0.3742, 0.7521], ["Si", 0.7358, 0.5714, 0.3872], ["P", 0.5421, 0.9256, 0.5727], ["Si", 0.0443, 0.1909, 0.0702], ["O", 0.3909, 0.3945, 0.3119], ["O", 0.9752, 0.6075, 0.7734], ["O", 0.6625, 0.4938, 0.2909], ["O", 0.2567, 0.4973, 0.4906], ["O", 0.6731, 0.9181, 0.5809], ["O", 0.3457, 0.2367, 0.9108], ["O", 0.5357, 0.3671, 0.6908], ["Si", 0.787, 0.8474, 0.9179], ["Si", 0.9827, 0.3346, 0.8866], ["O", 0.8249, 0.3334, 0.4515], ["O", 0.1561, 0.5531, 0.6646], ["Si", 0.4685, 0.6949, 0.5434], ["O", 0.0102, 0.6893, 0.5724], ["Si", 0.2257, 0.0246, 0.9794], ["Si", 0.3791, 0.2021, 0.0416], ["O", 0.3774, 0.2039, 0.7007], ["O", 0.0343, 0.8187, 0.7589], ["O", 0.0981, 0.7096, 0.944], ["O", 0.3595, 0.5421, 0.1478]]}, "run_times": ["r²SCAN and HSE06 on the channel's crystal in our DFT code (4 atoms): 11 s on 16 vCPUs (Intel Xeon).", "melt, quench and vibrations of the glass with PET-MAD, 6 runs (116 atoms): 1,612 to 3,331 s each on 4 vCPUs (AMD EPYC, Intel Xeon).", "r²SCAN relaxation of the glass in our DFT code, 6 runs (116 atoms): 200 to 483 s each on 16 vCPUs (AMD EPYC).", "levels of the glass in our DFT code, once with HSE06 and twice with dielectric-dependent PBE0, 6 runs (116 atoms): 255 to 432 s each on 16 vCPUs (AMD EPYC, Intel Xeon).", "melt and quench of the insulator on the channel with PET-MAD, 10 runs (299 atoms): 1,452 to 3,161 s each on 16 vCPUs (AMD EPYC).", "r²SCAN relaxation of the stack in our DFT code, 10 runs (389 atoms): 347 to 1,696 s each on 16 vCPUs (AMD EPYC, Intel Xeon)."]}